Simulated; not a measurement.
{"material": "amorphous Hf₀.₆Y₀.₄O₁.₈ on Si", "family": "amorphous insulators on silicon, germanium and other cubic channels", "design": {"channel": "Si", "host": "Hf", "guest": "Y", "share": 0.4, "nitrogen": 0}, "what": "one cell of amorphous Hf₀.₆Y₀.₄O₁.₈", "formula": "Hf21Y14O63", "method": "Quenched from the melt with the learned potential PET-MAD, which also gave the vibrations, and relaxed with its cell in r²SCAN (our DFT code). The gap with vibrations is from one snapshot, so its difference from the gap at rest is noisy. A gap is at Γ. It passes over one filled level for every 20 anions, and up to as many empty ones that are spread over fewer than ten atoms. The optical permittivity is from r²SCAN in VASP.", "check_against_measurements": {"summary": "This method failed its check, against internal photoemission from one group on 12 channels and photoemission from seven groups on silicon. Between channels, a change in the insulator's conduction edge over the channel's valence edge was 0.68 eV off (root mean square), where 0.5 was allowed and predicting no change gives 0.70. A change of insulator was 0.69 eV off for electrons, against 0.64, and 0.87 for holes, against 0.92. Without silica, both were about twice as far off as predicting no change. Against internal photoemission, the conduction edges of insulators other than silica lay 0.5 eV too low on silicon, on average, and 0.5 eV too high on germanium. Barriers for holes were 0.7 eV too high on average, and Al₂O₃'s and HfO₂'s on silicon 0.9 to 2.3 eV too high. Nine of the alloy channels weren't compared, SiGe among them. The channel's gap, which the barrier for electrons subtracts, is unchecked, as are the density, the permittivity and the bonds.", "properties": {}}, "caveats": ["By our own rule, a cell is partly crystallised if its cations' strongest Bragg peak is over half a perfect crystal's. Glassy ones have 0.15 to 0.4 of it, and some lie between.", "The hybrid's gaps of these glasses can miss those of real films by about 2 eV either way. Silica's is 9.9 eV against a measured 8.9 (Afanas'ev and Stesmans, 2000)."], "quench_ps": 14.1, "partly_crystallised": false, "density_g_cm3": 7.219, "optical_permittivity_zz": 3.82, "gap_ev": {"r2scan": 4.683, "hse06": 5.72, "dielectric_dependent_pbe0": 6.575, "dielectric_dependent_pbe0_with_vibrations": 6.146}, "cations": {"Hf": {"anions_around": 6.19, "median_bond_angstrom": 2.092}, "Y": {"anions_around": 7.143, "median_bond_angstrom": 2.338}}, "largest_force_left_ev_angstrom": 0.044, "structure_from_learned_potential": {"lattice_angstrom": [[11.172, 0.0, 0.0], [0.0, 11.172, 0.0], [0.0, 0.0, 11.172]], "sites_fractional": [["O", 0.1563, 0.0667, 0.6322], ["O", 0.2327, 0.4172, 0.1613], ["O", 0.4707, 0.7217, 0.1747], ["O", 0.1839, 0.5918, 0.366], ["Hf", 0.0224, 0.9568, 0.5115], ["Y", 0.7071, 0.6444, 0.9121], ["O", 0.0704, 0.5251, 0.9989], ["Hf", 0.2522, 0.2958, 0.029], ["Hf", 0.7929, 0.4457, 0.2822], ["O", 0.2902, 0.1191, 0.9854], ["O", 0.2234, 0.8626, 0.9608], ["Hf", 0.0118, 0.2259, 0.2725], ["O", 0.9753, 0.8192, 0.372], ["O", 0.4815, 0.9068, 0.9778], ["O", 0.3078, 0.3495, 0.48], ["Hf", 0.7485, 0.1445, 0.1923], ["O", 0.3088, 0.4421, 0.9176], ["O", 0.9493, 0.4994, 0.758], ["Hf", 0.8489, 0.7023, 0.4754], ["Y", 0.9395, 0.3659, 0.9916], ["O", 0.6953, 0.2939, 0.5993], ["O", 0.0694, 0.0336, 0.8895], ["Y", 0.8664, 0.7988, 0.1924], ["O", 0.6685, 0.5597, 0.2392], ["Y", 0.4671, 0.4448, 0.7992], ["Hf", 0.6205, 0.3749, 0.0193], ["Y", 0.0566, 0.4611, 0.5281], ["O", 0.4718, 0.5042, 0.616], ["Hf", 0.342, 0.5265, 0.4867], ["O", 0.6898, 0.06, 0.5791], ["O", 0.1396, 0.178, 0.1509], ["O", 0.9014, 0.5516, 0.3773], ["O", 0.1266, 0.6919, 0.8204], ["Hf", 0.8155, 0.1871, 0.5107], ["Hf", 0.5097, 0.8714, 0.7834], ["Y", 0.476, 0.1388, 0.9464], ["Y", 0.1701, 0.903, 0.7735], ["O", 0.5476, 0.0478, 0.792], ["Hf", 0.6666, 0.9331, 0.4408], ["O", 0.6843, 0.6153, 0.4786], ["O", 0.5893, 0.2947, 0.861], ["Y", 0.1477, 0.7848, 0.2937], ["Y", 0.549, 0.1773, 0.6527], ["Hf", 0.6627, 0.9178, 0.0285], ["Hf", 0.0948, 0.5065, 0.2307], ["O", 0.7941, 0.9716, 0.139], ["O", 0.5142, 0.8788, 0.3699], ["O", 0.9918, 0.0982, 0.3978], ["O", 0.9121, 0.3289, 0.5859], ["O", 0.7176, 0.082, 0.3577], ["O", 0.5915, 0.8503, 0.6167], ["O", 0.8633, 0.264, 0.8327], ["O", 0.2469, 0.6772, 0.1081], ["O", 0.3516, 0.8771, 0.7074], ["O", 0.7288, 0.7886, 0.3391], ["Y", 0.7946, 0.9326, 0.6997], ["Hf", 0.9591, 0.6849, 0.7416], ["O", 0.6208, 0.1016, 0.0687], ["O", 0.5405, 0.5284, 0.9877], ["Y", 0.1568, 0.4767, 0.805], ["O", 0.4391, 0.5356, 0.3234], ["O", 0.9903, 0.6451, 0.5678], ["O", 0.2654, 0.9285, 0.1912], ["O", 0.4062, 0.0956, 0.542], ["O", 0.6708, 0.5148, 0.7417], ["O", 0.139, 0.3186, 0.6684], ["O", 0.6918, 0.3189, 0.1732], ["O", 0.998, 0.8637, 0.6834], ["O", 0.0812, 0.3659, 0.3547], ["O", 0.9109, 0.7157, 0.9209], ["O", 0.9145, 0.0814, 0.6252], ["O", 0.9057, 0.1914, 0.1256], ["O", 0.9386, 0.4161, 0.181], ["O", 0.0163, 0.6633, 0.1808], ["O", 0.8332, 0.8875, 0.5161], ["O", 0.6985, 0.8749, 0.8632], ["Hf", 0.5585, 0.679, 0.3305], ["Hf", 0.3548, 0.8258, 0.0863], ["O", 0.4485, 0.6935, 0.4947], ["O", 0.7711, 0.4607, 0.9639], ["O", 0.4417, 0.3103, 0.0597], ["O", 0.8358, 0.2766, 0.3493], ["Hf", 0.2754, 0.2195, 0.5937], ["O", 0.7057, 0.7563, 0.0769], ["Hf", 0.801, 0.3868, 0.7226], ["Hf", 0.0812, 0.7049, 0.004], ["Y", 0.3749, 0.9003, 0.5106], ["Hf", 0.5894, 0.6448, 0.6264], ["O", 0.1852, 0.8867, 0.4619], ["O", 0.1101, 0.2991, 0.9144], ["O", 0.0418, 0.8746, 0.1125], ["O", 0.3854, 0.2669, 0.7254], ["Hf", 0.1428, 0.016, 0.0519], ["O", 0.2183, 0.5406, 0.6194], ["O", 0.7871, 0.7177, 0.6779], ["Y", 0.0309, 0.1815, 0.7576], ["Y", 0.3944, 0.5318, 0.1327], ["O", 0.5327, 0.6929, 0.801]]}, "structure_after_r2scan": {"lattice_angstrom": [[11.492, -0.132, -0.138], [-0.132, 10.799, 0.207], [-0.138, 0.207, 11.131]], "sites_fractional": [["O", 0.1513, 0.0746, 0.6332], ["O", 0.2648, 0.4063, 0.1659], ["O", 0.5064, 0.7673, 0.1621], ["O", 0.1815, 0.593, 0.3742], ["Hf", 0.0154, 0.9601, 0.5135], ["Y", 0.7186, 0.6422, 0.9101], ["O", 0.097, 0.5257, 0.0104], ["Hf", 0.2565, 0.296, 0.0252], ["Hf", 0.7815, 0.4516, 0.2293], ["O", 0.2889, 0.1152, 0.9896], ["O", 0.2145, 0.858, 0.9665], ["Hf", 0.9987, 0.2387, 0.2629], ["O", 0.973, 0.8238, 0.3783], ["O", 0.4599, 0.904, 0.9616], ["O", 0.297, 0.3588, 0.4906], ["Hf", 0.7391, 0.1261, 0.1767], ["O", 0.312, 0.4477, 0.9152], ["O", 0.9516, 0.4963, 0.7947], ["Hf", 0.8441, 0.7, 0.456], ["Y", 0.9477, 0.3759, 0.9834], ["O", 0.7099, 0.3062, 0.5837], ["O", 0.0695, 0.0316, 0.8819], ["Y", 0.8733, 0.7843, 0.1866], ["O", 0.627, 0.5398, 0.2454], ["Y", 0.4662, 0.4469, 0.806], ["Hf", 0.62, 0.3544, 0.0142], ["Y", 0.0822, 0.4529, 0.5198], ["O", 0.4811, 0.488, 0.6142], ["Hf", 0.345, 0.5392, 0.4945], ["O", 0.688, 0.0707, 0.5713], ["O", 0.1228, 0.1827, 0.1421], ["O", 0.8584, 0.5976, 0.3124], ["O", 0.1224, 0.6953, 0.8194], ["Hf", 0.8214, 0.194, 0.4986], ["Hf", 0.5052, 0.8623, 0.786], ["Y", 0.4687, 0.1255, 0.9273], ["Y", 0.1727, 0.9018, 0.7698], ["O", 0.5597, 0.042, 0.7761], ["Hf", 0.6681, 0.9362, 0.4429], ["O", 0.6802, 0.6273, 0.4814], ["O", 0.5926, 0.2859, 0.8527], ["Y", 0.1449, 0.791, 0.3037], ["Y", 0.557, 0.1944, 0.6469], ["Hf", 0.6334, 0.8774, 0.0578], ["Hf", 0.1263, 0.5031, 0.2168], ["O", 0.7789, 0.9527, 0.1328], ["O", 0.5133, 0.8876, 0.3778], ["O", 0.9758, 0.1096, 0.4001], ["O", 0.932, 0.3244, 0.5866], ["O", 0.7303, 0.0852, 0.3518], ["O", 0.5986, 0.8477, 0.6253], ["O", 0.8576, 0.2696, 0.8278], ["O", 0.272, 0.6663, 0.1218], ["O", 0.3501, 0.8826, 0.706], ["O", 0.7217, 0.8011, 0.329], ["Y", 0.7712, 0.9356, 0.7096], ["Hf", 0.9537, 0.6847, 0.7438], ["O", 0.6056, 0.0791, 0.0628], ["O", 0.5539, 0.5184, 0.9813], ["Y", 0.1614, 0.4879, 0.8073], ["O", 0.4181, 0.5697, 0.3241], ["O", 0.9459, 0.6019, 0.5737], ["O", 0.2615, 0.9274, 0.1968], ["O", 0.406, 0.1083, 0.5425], ["O", 0.6832, 0.5066, 0.7475], ["O", 0.1491, 0.3272, 0.6747], ["O", 0.6673, 0.2984, 0.1804], ["O", 0.0076, 0.8525, 0.6713], ["O", 0.0957, 0.3626, 0.3483], ["O", 0.9225, 0.7135, 0.929], ["O", 0.9083, 0.0756, 0.6272], ["O", 0.8853, 0.1999, 0.1164], ["O", 0.9663, 0.4165, 0.1758], ["O", 0.0406, 0.6647, 0.1819], ["O", 0.8226, 0.8769, 0.5263], ["O", 0.6733, 0.8547, 0.8852], ["Hf", 0.5604, 0.6859, 0.3367], ["Hf", 0.3487, 0.8291, 0.0913], ["O", 0.454, 0.6988, 0.5099], ["O", 0.7754, 0.4606, 0.0334], ["O", 0.4468, 0.3019, 0.044], ["O", 0.8413, 0.3087, 0.344], ["Hf", 0.2779, 0.2179, 0.6064], ["O", 0.7226, 0.7225, 0.0834], ["Hf", 0.8162, 0.3944, 0.7046], ["Hf", 0.0846, 0.7121, 0.0052], ["Y", 0.3728, 0.9113, 0.5089], ["Hf", 0.5931, 0.6416, 0.6328], ["O", 0.1812, 0.8987, 0.4673], ["O", 0.1119, 0.3013, 0.9125], ["O", 0.0368, 0.882, 0.1144], ["O", 0.3878, 0.2499, 0.7434], ["Hf", 0.1375, 0.0215, 0.0486], ["O", 0.2252, 0.5598, 0.6216], ["O", 0.7831, 0.723, 0.7218], ["Y", 0.0259, 0.1877, 0.7512], ["Y", 0.4238, 0.5207, 0.1367], ["O", 0.5195, 0.6738, 0.7951]]}, "run_times": ["r²SCAN and HSE06 on the channel's crystal in our DFT code (8 atoms): 26 s on 16 vCPUs (Intel Xeon).", "melt, quench and vibrations of the glass with PET-MAD, 6 runs (98 atoms): 840 to 2,574 s each on 4 vCPUs (AMD EPYC, Intel Xeon).", "r²SCAN relaxation of the glass in our DFT code, 6 runs (98 atoms): 110 to 1,325 s each on 16 vCPUs (AMD EPYC, Intel Xeon).", "levels of the glass in our DFT code, once with HSE06 and twice with dielectric-dependent PBE0, 6 runs (98 atoms): 412 to 1,794 s each on 16 vCPUs (AMD EPYC, Intel Xeon).", "melt and quench of the insulator on the channel with PET-MAD, 10 runs (216 atoms): 438 to 1,717 s each on 16 vCPUs (AMD EPYC, Intel Xeon).", "r²SCAN relaxation of the stack in our DFT code, 10 runs (216 atoms): 121 to 607 s each on 16 vCPUs (AMD EPYC, Intel Xeon)."]}